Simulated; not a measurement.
{"formula": "RbCaIrH6", "space_group": "F-43m", "property": "refractive index and optical absorption", "method": {"name": "r²SCAN by independent particles, moved to HSE06's gap, without excitons, local fields, phonons or spin–orbit coupling", "program": "dft", "known_error": "In our tests on 54 crystals with direct gaps over 1.2 eV, it missed the refractive index measured below the gap by 3% on average, while Abbe numbers were about a quarter too high, and absorption near the edge was often only half the measured."}, "notes": ["If p, d or f levels of Ir form a band edge, spin–orbit coupling mixes them, which can brighten a weak or forbidden transition, though not one that parity forbids.", "If this gap lies between the filled and the empty d levels of Ir, excitations within that shell can absorb light far below it.", "The onsets share the error of HSE06's gap. In our tests on nine compounds of Pd, Pt or Ir without moments, none an oxide, fluoride or chloride, HSE06 missed the measured gap by 0.3 eV on average, either way.", "The remaining notes are on the crystal's structure and ground state.", "The gap in r²SCAN is typically 20 to 30% too narrow, by our tests.", "With spin–orbit coupling a gap in r²SCAN is usually too narrow, so it needn't be nearer the real one than the gap without."], "caution": "Some of these results are doubtful; see the notes after them.", "structure": {"cell": {"a": 7.733}, "sites": [["Rb", "4a", 0, 0, 0], ["Ca", "4b", 0.5, 0.5, 0.5], ["Ir", "4c", 0.25, 0.25, 0.25], ["H", "24g", 0.0334, 0.25, 0.25]], "relaxed_in": "r²SCAN", "starting_structure": "a calculated one, made by putting other elements into a structure from the Materials Project or the Crystallography Open Database and relaxing it with the learned potential PET-OMat"}, "values": {"refractive_index_at_long_wavelengths": 1.9, "electronic_permittivity": 3.6, "refractive_index_at_589_nm": 1.94, "abbe_number": 29, "onset_of_direct_absorption_at_1_per_μm_eV": 4.5, "onset_above_band_gap_eV": 0.08, "onset_of_direct_absorption_at_10_per_μm_eV": 5.34, "direct_absorption_at_589_nm_per_μm": 0, "efficiency_of_an_ideal_solar_cell_0.5_μm_thick_by_direct_absorption_percent": 0.0}, "ground_state": {"method": "r²SCAN", "program": "dft", "energy_above_hull_meV_per_atom": 70, "magnetic_order": "none"}, "notes_on_the_results": {"notes": ["Every transition is moved up by 0.98 eV, which makes the least direct gap 4.46 eV, as in HSE06. The band gap in HSE06 is 4.42 eV, and without phonons nothing is absorbed between the two.", "The transition across r²SCAN's least direct gap, at X, is weak: its Kane energy 2|p|²/m is 0.25 eV, as a mean over polarisations. That is summed over the 2 transitions within about 0.03 eV of the lowest. The first transition at that point whose mean Kane energy is 1 eV or more lies 0.81 eV higher.", "Up to 11 eV, the mean ε₂, smoothed by 0.1 eV, has peaks of 6.7 at 6.5 eV, 6.9 at 6.9 eV, 2.6 at 8.4 eV and 7.2 at 9.3 eV.", "Spin–orbit coupling, which is left out, narrows the least direct gap by 0.27 eV, and may move the onsets by as much.", "The remaining notes are on the crystal's structure and ground state.", "The crystal lies 70 meV per atom above another structure of this formula, one from our own calculations in space group P2_1/m."]}, "run_times": {"this_property": ["HSE06 single point (9 atoms, 4×4×4 k-mesh): 7 s on 16 vCPUs (Intel Xeon).", "r²SCAN single point with independent-particle optics (9 atoms, 5×5×5 k-mesh, 58 bands, k·p interpolation between the k-points): 22 s on 4 vCPUs (Intel Xeon).", "r²SCAN single point with independent-particle optics (9 atoms, 5×5×5 k-mesh, 1 k-point for the optics, 25 empty bands): 9 s on 4 vCPUs (Intel Xeon).", "Together these used 3.9 vCPU-minutes."]}}